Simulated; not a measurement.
{"formula": "Ag3InGa2Se6", "space_group": "I-4", "property": "second-order optical susceptibility", "method": {"name": "r²SCAN perturbation theory to third order, for the electrons at low frequency with the ions held, on the structure from r²SCAN+rVV10", "program": "The DFT code, with our own scripts for the figures over directions", "known_error": "The error of these figures isn't known, since our tests against measurement counted no such run."}, "notes": ["The response has local fields but no excitons, and keeps r²SCAN's own gap, which is about 0.7 eV on its k-mesh, though a mesh can miss the band edges.", "The remaining notes are on the crystal's structure and ground state.", "r²SCAN+rVV10 puts Cu's and Ag's filled d levels too high, so such a compound's gap is typically 0.6 to 1.1 eV too narrow, and can close."], "caution": "Some of these results are doubtful; see the notes after them.", "values": {"powder_d_pm_per_V": null, "largest_d_with_pump_and_harmonic_polarised_alike_pm_per_V": null}, "structure": {"cell": {"a": 6.027, "c": 33.686}, "sites": [["Ag", "2a", 0, 0, 0], ["Ag", "2c", 0, 0.5, 0.25], ["Ag", "4e", 0, 0, 0.3364], ["Ag", "4f", 0, 0.5, 0.5798], ["In", "4e", 0, 0, 0.166], ["Ga", "2b", 0, 0, 0.5], ["Ga", "2d", 0, 0.5, 0.75], ["Ga", "4f", 0, 0.5, 0.0804], ["Se", "8g", 0.2189, 0.2512, 0.46], ["Se", "8g", 0.229, 0.2606, 0.1204], ["Se", "8g", 0.2341, 0.2666, 0.7904]], "relaxed_in": "r²SCAN+rVV10", "starting_structure": "a calculated one from the Materials Project"}, "ground_state": {"method": "r²SCAN+rVV10", "program": "dft", "energy_above_hull_meV_per_atom": 1, "magnetic_order": "none"}, "notes_on_the_results": {"notes": ["This run failed a check, so its figures are only in these notes, as calculated, and aren't given as values. In r²SCAN+rVV10 the least direct gap is only 0.68 eV, under our limit of 0.7 eV, below which a response of third order depends strongly on the gap, and may not be converged.", "d = χ⁽²⁾/2 in pm/V, with x, y and z along a, b and c: d₁₄ = −45.6, d₃₁ = +13.3, and symmetry gives the rest.", "Kurtz and Perry's root mean square over orientations, as for a powder, is 40.2 pm/V. With the pump and its harmonic polarised alike, d reaches 54.9 pm/V, at θ = 55° from z and φ = −37° from x.", "The electrons' refractive index at low frequency is 2.817 for light polarised across c and 2.809 along it. Miller's ratio, the powder's d over the cube of the mean susceptibility of 6.92, is 0.121 pm/V. The run bounds its own numerical error at 0.05 pm/V in an entry of d."]}, "run_times": {"this_property": ["r²SCAN DFPT Raman tensors and χ⁽²⁾ with their ground state (24 atoms, 4×4×4 k-mesh, 6×6×6 k-mesh for the density and further k-points of its own for the field's response): 2.5 h on 16 vCPUs (Intel Xeon)."]}}